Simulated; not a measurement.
{"formula": "EuIn2As2", "space_group": "P6_3/mmc", "property": "plasma frequency and Fermi velocity", "method": {"name": "r²SCAN+rVV10", "program": "The DFT code and BoltzTraP2 26.3.1", "known_error": "In our tests on 28 metals, its plasma frequencies missed the measured ones by 13% in the median and were mostly too high, most of all in the magnets Fe and FeSn, at 1.7 and 2.6 times the measured."}, "notes": ["BoltzTraP2 interpolated the bands from 1056 irreducible k-points. The sums over the Fermi surface are at 300 K, without spin–orbit coupling. The plasma frequency is Drude's, unscreened. All electrons are taken to have one mean free path λ, which isn't calculated. Correlations that make electrons heavier are left out.", "These are the figures of the magnetic order that is given, and can change much with that order.", "The remaining notes are on the crystal's structure and ground state.", "r²SCAN can make the volume of a compound of divalent Eu 5% too small."], "caution": "Some of these results are doubtful; see the notes after them.", "structure": {"cell": {"a": 4.216, "c": 17.769}, "sites": [["Eu", "2a", 0, 0, 0], ["In", "4f", "1/3", "2/3", 0.1718], ["As", "4f", "1/3", "2/3", 0.6053]], "relaxed_in": "r²SCAN+rVV10", "starting_structure": "a measured one from the Crystallography Open Database"}, "values": {"plasma_frequency_eV": 0.47, "rms_fermi_velocity_1e5_m_per_s": 3.94, "resistivity_times_mean_free_path_1e-16_ohm_m2": 950, "lowest_plasma_frequency_eV": 0.43, "highest_plasma_frequency_eV": 0.55, "resistivity_times_mean_free_path_along_best_axis_1e-16_ohm_m2": 704, "resistivity_times_mean_free_path_along_worst_axis_1e-16_ohm_m2": null, "spin_polarisation_of_current_percent": 18}, "ground_state": {"method": "r²SCAN+rVV10", "program": "dft", "energy_above_hull_meV_per_atom": 0, "magnetic_order": "ferromagnetic", "kind_of_order_is_decided_in_this_method": false}, "notes_on_the_results": {"notes": ["The plasma frequency is 0.43 eV in the ab plane and 0.55 along c, with a root mean square of 0.47.", "The resistivity times λ is 1200 × 10⁻¹⁶ Ω m² in the ab plane and 704 along c, with a harmonic mean of 950. A product of over 999 isn't given as a value, since it is only rough, and the k-mesh's noise can make it far too low.", "The mean plasma frequency is 0.36 eV for the majority spin and 0.30 eV for the minority spin, which add in squares. In these sums the two spins have 0.01 and 0.00 states per eV and atom. With one relaxation time, the current's spin polarisation is 18%, in favour of the majority spin.", "r²SCAN+rVV10 puts europium's filled 4f states too high, so the real crystal may be a semiconductor, with no Fermi surface.", "In this method it has few carriers, whose number rests on a slight overlap of the bands, so these figures are only rough.", "The remaining notes are on the crystal's structure and ground state.", "The magnetic order is undecided, since the lowest states are too close to rank with confidence.", "r²SCAN puts europium's filled 4f states too high, which often closes a gap, and then makes its magnetic order unreliable. In that functional the crystal's electrons nearly fill whole bands, so the real one may well be a semiconductor.", "r²SCAN+rVV10 can choose the wrong magnetic order in a metal."]}, "run_times": {"this_property": ["r²SCAN+rVV10 single point with band energies, 10 runs (10 atoms, 576 k-points, spin-polarised): from 20 s (bands at 32 k-points) to 64 s (bands at 320 k-points) on 16 vCPUs (AMD EPYC), summing to 7.4 min.", "BoltzTraP2, band interpolation and Boltzmann transport, 5 runs (10 atoms): from 5 s (16 bands, 32 irreducible k-points) to 17 s (17 bands, 1,056 irreducible k-points) on 4 vCPUs (Intel Xeon), summing to 48 s.", "Together these used 2.0 vCPU-hours."]}}